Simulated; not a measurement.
{"formula": "Na2AgScF6", "space_group": "R3", "property": "Bader charges", "method": {"name": "r²SCAN, with Bader's analysis of the density", "program": "our DFT code", "known_error": "In our tests on over 100 crystals, our DFT code's and VASP's mean charges of an element differed by 0.01 e in the median, and by about 0.3 e at most, in perchlorates, where our DFT code's match a calculation with all the electrons."}, "notes": ["A Bader charge is not an oxidation state: in a salt it's usually smaller, and in an alloy it also counts how the atoms share the space.", "Our own script averages the atoms' charges, and gives any maximum of the density on a bond between two like atoms of a non-metal or metalloid to those atoms.", "The remaining notes are on the crystal's structure and ground state.", "r²SCAN puts Cu's and Ag's filled d levels too high, so such a compound's gap is typically 1 to 2 eV too narrow, and can close."], "values": {"mean_charges_e": {"Na": 0.91, "Ag": 0.79, "Sc": 2.23, "F": -0.8}, "mean_basin_volumes_Å3": {"Na": 8.2, "Ag": 20.6, "Sc": 8.2, "F": 16.0}}, "structure": {"cell": {"a": 5.717, "c": 15.007}, "sites": [["Na", "3a", 0, 0, 0], ["Na", "3a", 0, 0, 0.4879], ["Ag", "3a", 0, 0, 0.2122], ["Sc", "3a", 0, 0, 0.6958], ["F", "9b", 0.0155, 0.7357, 0.608], ["F", "9b", 0.0151, 0.3728, 0.4279]], "relaxed_in": "r²SCAN", "starting_structure": "a calculated one from the Alexandria database"}, "ground_state": {"method": "r²SCAN", "program": "our DFT code", "energy_above_hull_meV_per_atom": 23, "magnetic_order": "none"}, "run_times": {"this_property": ["Our DFT code, r²SCAN single point with Bader charges (10 atoms, 320 k-points): 11 s on 4 vCPUs (Intel Xeon)."]}}